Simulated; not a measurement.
{"series": "A vacancy of O (4-fold in the interior), in a stack of monoclinic HfO₂(010) between Pt(111) electrodes, by its depth", "what_changes": "its depth", "about": "These values are gathered from the members' own records, and the series may have further members that aren't given here. A pair of members is compared in the methods that have both. The methods disagree on it if two put it in opposite orders, each by more than any stated margin, and it's otherwise too close to tell if one is within that margin. Signs are counted likewise. A percentage is null where the mean size is within the margin. Agreement between methods doesn't show that they're right.", "quantities": [{"quantity": "the formation energy at the electrode's Fermi level, with atoms from their elements, in eV", "methods_and_checks": ["Plane-wave PAW DFT, with waves that fade out about a cutoff of 510 eV and end at 561, a shifted 2×2×1 k-mesh and 0.2 eV of Gaussian smearing, extrapolated to none. The meta-GGA r²SCAN relaxed all the atoms, and so did the screened hybrid HSE06 for a defect that was put over 3.5 Å into the oxide. The other values, with the meta-GGA LAK's and the GGA PBEsol's, are single points on r²SCAN's structures. Each functional's last run had a search for lower electronic states, and a free spin unless a note says otherwise. A hybrid gives the oxide the widest gap of these, and is the least suited to the metal. Against 10 measured barriers for electrons, in stacks with stoichiometric interfaces, HSE06 was 1.34 eV off on average (42% of their size), mostly too low. That failed our check, as it did no better between like cases than predicting no change. Against 8 measured barriers for electrons, in stacks with oxidised interfaces, HSE06 was 0.80 eV off on average (25% of their size), mostly too low. That failed our check, as it did no better between like cases than predicting no change. A defect's shift of the barrier had the measured sign in 9 of 9 cases in HSE06, as a median over sites, though 7 of those medians were under 0.1 eV. No formation energy or size of a shift was checked. The cell is neutral, so any charge on the defect comes from the electrodes, whose Fermi level sets it. Every value is for this cell's 9.4 × 10¹³ defects per cm², with no correction to a lone defect. Inside the oxide that density favours smaller charges, lowers a positive defect's levels and raises a negative one's. No value has vibrations or temperature."], "members": [{"member": "2.1 Å from the electrode's outer plane at interface 1, where O85 had two Hf and one Pt", "note": "With a free spin HSE06 makes a false magnet of this electrode (0.34 μB on its average atom), so its values here have no spin. With a free spin LAK makes a false magnet of this electrode (0.29 μB on its average atom), so its values here have no spin.", "HSE06": 2.28, "LAK": 2.34, "r²SCAN": 2.54, "PBEsol": 2.59}, {"member": "2.1 Å from the electrode's outer plane at interface 2, where O247 had three Hf and one Pt", "note": "With a free spin HSE06 makes a false magnet of this electrode (0.34 μB on its average atom), so its values here have no spin. With a free spin LAK makes a false magnet of this electrode (0.29 μB on its average atom), so its values here have no spin.", "HSE06": 2.41, "LAK": 2.57, "r²SCAN": 2.75, "PBEsol": 2.74}], "agreement": {"margin": 0.05, "all methods": {"on_each_member's_sign": {"agree": 2, "disagree": 0}, "on_each_pair's_order": {"agree": 1, "disagree": 0}}, "LAK against HSE06": {"on_each_member's_sign": {"agree": 2, "disagree": 0}, "on_each_pair's_order": {"agree": 1, "disagree": 0}, "mean_difference": 0.11, "mean_absolute_difference_as_percent_of_the_mean_size": 4.7, "mean_absolute_difference_in_changes_between_members_as_percent_of_their_mean_size": 76.9}, "r²SCAN against HSE06": {"on_each_member's_sign": {"agree": 2, "disagree": 0}, "on_each_pair's_order": {"agree": 1, "disagree": 0}, "mean_difference": 0.3, "mean_absolute_difference_as_percent_of_the_mean_size": 12.8, "mean_absolute_difference_in_changes_between_members_as_percent_of_their_mean_size": 61.5}, "PBEsol against HSE06": {"on_each_member's_sign": {"agree": 2, "disagree": 0}, "on_each_pair's_order": {"agree": 1, "disagree": 0}, "mean_difference": 0.32, "mean_absolute_difference_as_percent_of_the_mean_size": 13.6, "mean_absolute_difference_in_changes_between_members_as_percent_of_their_mean_size": 15.4}}}, {"quantity": "the shift of the electron barrier at the nearer interface, in eV", "methods_and_checks": ["Plane-wave PAW DFT, with waves that fade out about a cutoff of 510 eV and end at 561, a shifted 2×2×1 k-mesh and 0.2 eV of Gaussian smearing, extrapolated to none. The meta-GGA r²SCAN relaxed all the atoms, and so did the screened hybrid HSE06 for a defect that was put over 3.5 Å into the oxide. The other values, with the meta-GGA LAK's and the GGA PBEsol's, are single points on r²SCAN's structures. Each functional's last run had a search for lower electronic states, and a free spin unless a note says otherwise. A hybrid gives the oxide the widest gap of these, and is the least suited to the metal. Against 10 measured barriers for electrons, in stacks with stoichiometric interfaces, HSE06 was 1.34 eV off on average (42% of their size), mostly too low. That failed our check, as it did no better between like cases than predicting no change. Against 8 measured barriers for electrons, in stacks with oxidised interfaces, HSE06 was 0.80 eV off on average (25% of their size), mostly too low. That failed our check, as it did no better between like cases than predicting no change. A defect's shift of the barrier had the measured sign in 9 of 9 cases in HSE06, as a median over sites, though 7 of those medians were under 0.1 eV. No formation energy or size of a shift was checked. The cell is neutral, so any charge on the defect comes from the electrodes, whose Fermi level sets it. Every value is for this cell's 9.4 × 10¹³ defects per cm², with no correction to a lone defect. Inside the oxide that density favours smaller charges, lowers a positive defect's levels and raises a negative one's. No value has vibrations or temperature."], "members": [{"member": "2.1 Å from the electrode's outer plane at interface 1, where O85 had two Hf and one Pt", "note": "With a free spin HSE06 makes a false magnet of this electrode (0.34 μB on its average atom), so its values here have no spin. With a free spin LAK makes a false magnet of this electrode (0.29 μB on its average atom), so its values here have no spin.", "HSE06": -0.25, "LAK": -0.24, "r²SCAN": -0.23, "PBEsol": -0.21}, {"member": "2.1 Å from the electrode's outer plane at interface 2, where O247 had three Hf and one Pt", "note": "With a free spin HSE06 makes a false magnet of this electrode (0.34 μB on its average atom), so its values here have no spin. With a free spin LAK makes a false magnet of this electrode (0.29 μB on its average atom), so its values here have no spin.", "HSE06": -0.36, "LAK": -0.34, "r²SCAN": -0.33, "PBEsol": -0.29}], "agreement": {"margin": 0.02, "all methods": {"on_each_member's_sign": {"agree": 2, "disagree": 0}, "on_each_pair's_order": {"agree": 1, "disagree": 0}}, "LAK against HSE06": {"on_each_member's_sign": {"agree": 2, "disagree": 0}, "on_each_pair's_order": {"agree": 1, "disagree": 0}, "mean_difference": 0.015, "mean_absolute_difference_as_percent_of_the_mean_size": 4.9, "mean_absolute_difference_in_changes_between_members_as_percent_of_their_mean_size": 9.1}, "r²SCAN against HSE06": {"on_each_member's_sign": {"agree": 2, "disagree": 0}, "on_each_pair's_order": {"agree": 1, "disagree": 0}, "mean_difference": 0.025, "mean_absolute_difference_as_percent_of_the_mean_size": 8.2, "mean_absolute_difference_in_changes_between_members_as_percent_of_their_mean_size": 9.1}, "PBEsol against HSE06": {"on_each_member's_sign": {"agree": 2, "disagree": 0}, "on_each_pair's_order": {"agree": 1, "disagree": 0}, "mean_difference": 0.055, "mean_absolute_difference_as_percent_of_the_mean_size": 18.0, "mean_absolute_difference_in_changes_between_members_as_percent_of_their_mean_size": 27.3}}}]}